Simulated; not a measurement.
{"formula": "Ti3RuCu2", "space_group": "P4/mmm", "property": "Bader charges", "method": {"name": "r²SCAN, with Bader's analysis of the density", "program": "our DFT code", "known_error": "In our tests on over 100 crystals, our DFT code's and VASP's mean charges of an element differed by 0.01 e in the median, and by about 0.3 e at most, in perchlorates, where our DFT code's match a calculation with all the electrons."}, "notes": ["Sites are numbered by element in the order of the structure's list, and are given only where an element's atoms differ by 0.05 e or more.", "A Bader charge is not an oxidation state: in a salt it's usually smaller, and in an alloy it also counts how the atoms share the space.", "Our own script averages the atoms' charges, and gives any maximum of the density on a bond between two like atoms of a non-metal or metalloid to those atoms.", "Electrons between the atoms, as in an electride, count as an atom's unless the density has a maximum there.", "The remaining notes are on the crystal's structure and ground state.", "r²SCAN can give a metal moments that are too large, or that the real one lacks, and can choose the wrong order."], "caution": "The crystal's structure or ground state is in some doubt; see the notes after the results.", "values": {"mean_charges_e": {"Ti": 1.32, "Ru": -1.55, "Cu": -1.2}, "charges_of_unlike_sites_e": {"Ti1": 1.2, "Ti2": 1.37}, "mean_basin_volumes_Å3": {"Ti": 10.4, "Ru": 20.3, "Cu": 17.4}}, "structure": {"cell": {"a": 3.072, "c": 9.137}, "sites": [["Ti", "1a", 0, 0, 0], ["Ti", "2g", 0, 0, 0.3334], ["Ru", "1d", 0.5, 0.5, 0.5], ["Cu", "2h", 0.5, 0.5, 0.1753]], "relaxed_in": "r²SCAN", "starting_structure": "a calculated one from the Alexandria database"}, "ground_state": {"method": "r²SCAN", "program": "our DFT code", "energy_above_hull_meV_per_atom": 56, "magnetic_order": "ferromagnetic", "kind_of_order_is_decided_in_this_method": false}, "notes_on_the_results": {"notes": ["The remaining notes are on the crystal's structure and ground state.", "The magnetic order is undecided, since the lowest states are too close to rank with confidence."]}, "run_times": {"this_property": ["Our DFT code, r²SCAN single point with Bader charges (6 atoms, 1,024 k-points, spin-polarised): 46 s on 4 vCPUs (AMD EPYC)."]}}